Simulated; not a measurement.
{"formula": "Nb3Ni3C", "space_group": "Fd-3m", "property": "electric field gradients and quadrupole couplings", "method": {"name": "r²SCAN", "program": "our DFT code", "known_error": "In our tests on 74 crystals, none a known magnet or with a U, 83 quadrupole couplings lay typically 10% from the measured ones, but small ones can be far off, and in four salts with nearly degenerate d orbitals Fe's Mössbauer splittings were mostly 1.6 to 3 times too large."}, "notes": ["The gradients are for atoms at rest. Vzz is the tensor's principal value of largest size. A coupling is the size of eQVzz/h, for the isotope's tabulated quadrupole moment Q (Stone, IAEA, INDC(NDS)-0833, 2021). A site's number counts its element's sites in the structure's order.", "The gradients are those of the magnetic state, whose order, uneven filling of the orbitals or slight distortion can give a site a gradient or an asymmetry that the structure's symmetry forbids. Where it makes a site's atoms differ, the largest is given. An NQR line leaves out the hyperfine field of that order, which would split it."], "caution": "Some of these results are doubtful; see the notes after them.", "values": {"sites": {"Nb": {"Vzz_1e21_V_per_m2": -11.0, "asymmetry": 0.21, "Vzz_axis": "along ⟨110⟩", "isotope": "93Nb", "quadrupole_coupling_size_MHz": 84.9, "highest_NQR_line_MHz": 14.1}, "Ni1": {"Vzz_1e21_V_per_m2": -2.44, "asymmetry": 0.0, "isotope": "61Ni", "quadrupole_coupling_size_MHz": 9.56, "highest_NQR_line_MHz": 4.78}, "Ni2": {"Vzz_1e21_V_per_m2": 1.52, "asymmetry": 0.0, "isotope": "61Ni", "quadrupole_coupling_size_MHz": 5.96, "highest_NQR_line_MHz": 2.98}, "C": {"Vzz_1e21_V_per_m2": -0.17, "asymmetry": 0.0}}}, "structure": {"origin_choice": 2, "cell": {"a": 11.315}, "sites": [["Nb", "48f", 0.4289, 0.125, 0.125], ["Ni", "16c", 0, 0, 0], ["Ni", "32e", 0.2056, 0.2056, 0.2056], ["C", "16d", 0.5, 0.5, 0.5]], "relaxed_in": "r²SCAN", "starting_structure": "a calculated one from the Materials Project"}, "ground_state": {"method": "r²SCAN", "program": "our DFT code", "energy_above_hull_meV_per_atom": 87, "magnetic_order": "ferromagnetic"}, "notes_on_the_results": {"notes": ["By Löwdin's projections, Nb's d orbitals hold 4.24 electrons, and dxy + dx²−y² − (dxz + dyz)/2 − dz² is +0.01, with z along the axis of Vzz. These counts move charge from anions to cations, so they compare only between sites with like neighbours, and to about 0.03 electron. A positive imbalance makes Vzz more positive, but uneven p orbitals, which aren't counted, often outweigh it.", "The gradient at Ni1 and Ni2 is less sure than the known error says. In our repeats of gradients over 0.3 × 10²¹ V/m² that passed our other checks, our DFT code's and VASP's sizes differed by over a quarter at 17 of 48 sites of Ni and 12 of 44 of Ir, against 4% of all others.", "At Ni1, Ni2 and C, a coarser mesh of k-points may change the gradient by up to a quarter, or by 0.04 × 10²¹ V/m² where it is small.", "The remaining notes are on the crystal's structure and ground state.", "DFT often gives a metal weak moments that the real one lacks, so this one's may not be real."]}, "run_times": {"this_property": ["Our DFT code, r²SCAN single point with electric field gradients, 2 runs (28 atoms, spin-polarised): 35 s (5×5×5 k-mesh) and 58 s (7×7×7 k-mesh) on 16 vCPUs (AMD EPYC).", "Our DFT code, r²SCAN single point (28 atoms, 6×6×6 k-mesh, spin-polarised): 49 s on 16 vCPUs (AMD EPYC).", "Together these used 38 vCPU-minutes."]}}